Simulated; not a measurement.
{"formula": "CuFe3Cr8S16", "space_group": "P-4m2", "property": "orbital make-up of the electronic states", "method": {"name": "r²SCAN, with Löwdin's projections of the states", "program": "our DFT code", "known_error": "In our tests on 61 crystals, our DFT code and VASP agreed within 0.05 eV on a centre and 1 point on a share nine times in ten, but another choice of orbitals often changes a share by 10 to 60% of itself, and typically moves a centre by 0.1 eV, or by 0.3 for an early metal's d and 0.7 for a metal's p."}, "notes": ["Our DFT code projects the states on free atoms' orbitals, made orthogonal by Löwdin's method, and our own script averages over energy, so counts and shares are approximate.", "A shell's centre is the mean energy of the middle 80% of its filled states, over all its element's atoms, and its marks are the means around their 10% and 90% points. Its count includes its share of the bonds, so a formally empty shell has one too.", "Energies are from the Fermi level, and states are counted down to −12 eV, or −17 for Cr 3d and S 3p. A shell may have gaps between its marks, so its centre is a mean and needn't be a level. Weight in a distant band can pull a mark far out, and the centre too.", "Densities of states are of both spins, and are converged to about 5%, except beside narrow peaks and in dips. Those at the Fermi level are averaged over about 0.1 eV, so beside a steep edge they take in its tail.", "The rest of the states lies in shells that aren't named, such as most elements' outer s, or in no orbital, as between the atoms. Most metals' empty p shells aren't projected on, so their neighbours' counts and shares take in part of that weight.", "The remaining notes are on the crystal's structure and ground state.", "Without a U, r²SCAN can turn an insulating sulfide or selenide with moments into a metal, as r²SCAN did GaV₄S₈ in our tests, though most such metals had no gap in HSE06 either.", "r²SCAN can give a metal moments that are too large, or that the real one lacks, and can choose the wrong order."], "values": {"filled_shells": {"Cu 3d": {"electrons_per_atom": 9.7, "centre_eV": -2.01, "lower_mark_eV": -3.9, "upper_mark_eV": -0.8}, "Fe 3d": {"electrons_per_atom": 6.3, "centre_eV": -3.7, "lower_mark_eV": -5.5, "upper_mark_eV": -0.9}, "Cr 3d": {"electrons_per_atom": 4.7, "centre_eV": -2.67, "lower_mark_eV": -6.0, "upper_mark_eV": -1.3}, "S 3p": {"electrons_per_atom": 4.7, "centre_eV": -3.74, "lower_mark_eV": -5.8, "upper_mark_eV": -1.6}}, "states_at_the_fermi_level_per_eV_per_atom": 0.29, "mean_states_per_eV_per_atom_in_ranges_from_the_fermi_level": {"−1.5 to 0 eV": 0.43, "−0.3 to 0 eV": 0.23, "0 to 0.3 eV": 0.18, "0 to 1.5 eV": 0.35}, "shares_at_the_fermi_level_percent": {"Fe 3d": 70, "Cr 3d": 12, "S 3p": 12, "Cu 3d": 1, "the rest": 4}, "states_at_the_fermi_level_per_eV_per_atom_of_its_element": {"Cu 3d": 0.074, "Fe 3d": 1.93, "Cr 3d": 0.13, "S 3p": 0.063}}, "structure": {"cell": {"a": 7.029, "c": 9.934}, "sites": [["Cu", "1a", 0, 0, 0], ["Fe", "1c", 0.5, 0.5, 0.5], ["Fe", "2g", 0, 0.5, 0.2479], ["Cr", "4j", 0.2496, 0, 0.3722], ["Cr", "4k", 0.2459, 0.5, 0.8749], ["S", "4j", 0.2342, 0, 0.6172], ["S", "4j", 0.2664, 0, 0.1323], ["S", "4k", 0.2314, 0.5, 0.6335], ["S", "4k", 0.2664, 0.5, 0.1164]], "relaxed_in": "r²SCAN", "starting_structure": "a calculated one from the Materials Project"}, "ground_state": {"method": "r²SCAN", "program": "our DFT code", "energy_above_hull_meV_per_atom": 0, "magnetic_order": "ferrimagnetic"}, "notes_on_the_results": {"notes": ["Within 1.5 eV of the Fermi level the density of states, per eV and atom and averaged over about 0.1 eV, is highest (1.36) at the lower end of that range. Within 1.5 eV of the Fermi level it is lowest (0.079) at −0.40 eV."]}, "run_times": {"this_property": ["Our DFT code, r²SCAN single point with density of states (28 atoms, 100 k-points, 700-point k-mesh for the density of states, spin-polarised): 3.9 min on 16 vCPUs (AMD EPYC)."]}}